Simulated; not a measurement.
{"material": "monolayer HfSe₂ on WSi₂(110)", "family": "contacts to monolayer semiconductors", "design": {"channel": "HfSe2", "contact": "WSi2", "face": null}, "system": "monolayer HfSe₂ on WSi₂(110)", "channel": "HfSe₂", "contact": "WSi₂", "contact_structure": "C11b", "contact_face": "(110)", "method": "One unstrained sheet on a slab of the contact, relaxed in r²SCAN+rVV10 by our DFT code, with 0.1 eV of Gaussian smearing, from a structure that the learned potential PET-MAD had chosen and relaxed. The free sheet's HSE06 band edges, with spin–orbit shifts from r²SCAN in VASP, are placed by the electrostatic potential at the sheet's innermost atoms. The values are the cells' weighted mean.", "check_against_measurements": {"summary": "Against published spectra of 18 monolayers on clean conductors (such as those of Bruix et al.), hole barriers were 0.20 eV off (root mean square, and 0.64 at worst), and the change from one channel to another 0.13 eV off, while three monolayer transistors' electron barriers (Xing et al. and Liu et al.) were 0.16 to 0.63 eV under the calculated ones. The change from one contact to another is much less sure: in those spectra it was 0.23 eV off, no better than predicting no change (0.20), and in devices, mostly of thicker flakes that were calculated as one sheet, it was 0.34 eV off against 0.42, a gain that rests on one laboratory's series, with only 5 of 14 large calculated changes measured at half their size or more. One more measured contact gave no result, as its relaxation didn't settle. A later comparison, with one spectrum each of MoSSe, WSSe, PtTe₂, phosphorene, arsenene and PbI₂ (such as that of Sakano et al.), was worse: their hole barriers were 0.38 eV off (0.73 for phosphorene), and a change of channel 0.41 eV, against 0.73 for predicting none. Beyond those, only the dichalcogenides of Mo and W, PtSe₂, InSe and GaSe were compared. The other properties, the metallic compounds and most of the other contacts weren't.", "properties": {"electron barrier": {"bar": "missed, with an error of 0.23 eV in a change of contact in spectra, against 0.20 for predicting no change, though it met the bar in devices and, over all the spectra, for a change of channel", "least_change_taken_as_resolved": "0.45 eV"}, "hole barrier": {"bar": "missed, with an error of 0.23 eV in a change of contact in spectra, against 0.20 for predicting no change, though it met the bar in devices and, over all the spectra, for a change of channel", "least_change_taken_as_resolved": "0.45 eV"}}, "failed": {"a barrier's change between two contacts, against spectra": "an error in a change of 0.23 eV, against a bar of 0.40 and 0.20 for predicting no change, though it beat that against devices"}}, "limits": "This is an ideal, clean and static contact to an undoped sheet, unlike a metal that is evaporated straight onto one. The free sheet's edges are moved rigidly, which leaves out the contact's screening of the gap and the mixing of their states. Barriers read from transistors can be far lower. Only pure Fe, Co and Ni have spin, and no charge density wave is looked for, though a contact's free top layer can relax into one. The sheet can shift one thin slab's work function by up to about 0.3 eV.", "caution": "Some of these results are doubtful; see the notes after them.", "definitions": "The electron barrier is the sheet's conduction edge less the Fermi level, and the hole barrier the Fermi level less its valence edge. The spacing is between the two facing planes of atoms. The work of separation parts the two without letting either relax.", "free_sheet": {"structure": "1T", "lattice_A": [3.754, 3.754], "ionisation_energy_eV": 5.908, "electron_affinity_eV": 4.772}, "values": {"electron_barrier_eV": 0.235, "hole_barrier_eV": 0.901, "work_function_of_slab_underside_eV": 4.285, "vacuum_level_change_on_adding_sheet_eV": 0.554, "rigid_work_of_separation_J_per_m2": 0.76, "spacing_between_outer_planes_A": 2.805}, "cells": [{"contact_thickness": "4 planes", "contact_strains": [0.0025, -0.0047], "area_A2": 158.7, "weight": 0.5, "values": {"electron_barrier_eV": 0.24, "hole_barrier_eV": 0.896, "work_function_of_slab_underside_eV": 4.319, "vacuum_level_change_on_adding_sheet_eV": 0.536, "rigid_work_of_separation_J_per_m2": 0.728, "spacing_between_outer_planes_A": 2.822}, "largest_force_eV_per_A": 0.029, "structure_from_learned_potential": {"cell_A": [[-9.386, -9.754, 0.0], [3.754, -13.006, 0.0], [0.0, 0.0, 26.849]], "symbols": ["Hf", "Se", "Se", "Hf", "Se", "Se", "Hf", "Se", "Se", "Hf", "Se", "Se", "Hf", "Se", "Se", "Hf", "Se", "Se", "Hf", "Se", "Se", "Hf", "Se", "Se", "Hf", "Se", "Se", "Hf", "Se", "Se", "Hf", "Se", "Se", "Hf", "Se", "Se", "Hf", "Se", "Se", "W", "W", "W", "W", "W", "W", "W", "W", "W", "Si", "Si", "Si", "Si", "Si", "Si", "Si", "Si", "Si", "Si", "Si", "Si", "Si", "Si", "Si", "Si", "Si", "Si", "W", "W", "W", "W", "W", "W", "W", "W", "W", "Si", "Si", "Si", "Si", "Si", "Si", "Si", "Si", "Si", "Si", "Si", "Si", "Si", "Si", "Si", "Si", "Si", "Si", "W", "W", "W", "W", "W", "W", "W", "W", "W", "Si", "Si", "Si", "Si", "Si", "Si", "Si", "Si", "Si", "Si", "Si", "Si", "Si", "Si", "Si", "Si", "Si", "Si", "W", "W", "W", "W", "W", "W", "W", "W", "W", "Si", "Si", "Si", "Si", "Si", "Si", "Si", "Si", "Si", "Si", "Si", "Si", "Si", "Si", "Si", "Si", "Si", "Si"], "positions_A": [[-7.636, -34.725, 18.122], [-7.603, -32.462, 19.495], [-5.726, -33.823, 16.467], [-9.513, -31.372, 17.972], [-9.315, -29.229, 19.498], [-7.523, -30.351, 16.395], [-11.26, -28.072, 18.118], [-11.211, -26.046, 19.839], [-9.279, -26.89, 16.473], [-5.645, -31.562, 17.979], [-5.652, -29.369, 19.504], [-3.63, -30.558, 16.478], [-7.412, -28.13, 17.983], [-7.497, -26.122, 19.716], [-5.422, -27.063, 16.47], [-9.384, -24.868, 18.298], [-9.496, -22.686, 19.781], [-7.486, -23.829, 16.725], [-3.682, -28.257, 18.125], [-3.794, -26.139, 19.787], [-1.791, -27.094, 16.729], [-5.617, -24.931, 18.278], [-5.647, -22.77, 19.849], [-3.822, -23.832, 16.727], [-7.532, -21.724, 18.28], [-7.627, -19.494, 19.712], [-5.647, -20.653, 16.727], [-1.969, -24.951, 18.297], [-1.818, -22.686, 19.708], [-0.266, -23.856, 16.468], [-3.802, -21.661, 18.277], [-3.649, -19.477, 19.784], [-2.046, -20.419, 16.463], [-5.593, -18.482, 18.304], [-5.701, -16.308, 19.841], [-3.825, -17.26, 16.723], [-3.767, -15.177, 18.403], [-3.78, -12.934, 19.838], [-1.937, -14.183, 16.721], [-3.756, -15.172, 13.741], [-4.943, -10.854, 13.794], [-6.24, -6.559, 13.793], [-0.586, -11.883, 13.795], [-1.879, -7.587, 13.78], [-3.171, -3.298, 13.789], [2.48, -8.618, 13.791], [1.192, -4.324, 13.797], [0.004, -0.005, 13.731], [-4.381, -17.747, 13.876], [-5.655, -13.381, 13.858], [-6.882, -9.094, 13.837], [-1.245, -14.472, 13.869], [-2.457, -10.131, 13.8], [-3.782, -5.834, 13.824], [1.924, -11.209, 13.821], [0.596, -6.851, 13.799], [-0.687, -2.525, 13.826], [-5.006, -20.191, 13.872], [-6.257, -15.839, 13.832], [-7.482, -11.548, 13.864], [-1.92, -16.97, 13.819], [-3.066, -12.65, 13.82], [-4.35, -8.324, 13.794], [1.253, -13.708, 13.87], [0.027, -9.343, 13.813], [-1.297, -5.042, 13.794], [-5.945, -14.632, 11.541], [-7.196, -10.296, 11.541], [-4.693, -18.967, 11.541], [-2.816, -11.38, 11.541], [-4.067, -7.045, 11.541], [-1.564, -15.715, 11.541], [0.313, -8.129, 11.541], [-0.939, -3.793, 11.541], [1.564, -12.464, 11.541], [-6.573, -17.171, 11.585], [-7.824, -12.836, 11.585], [-5.322, -21.507, 11.585], [-3.444, -13.92, 11.585], [-4.696, -9.585, 11.585], [-2.193, -18.255, 11.585], [-0.316, -10.668, 11.585], [-1.567, -6.333, 11.585], [0.936, -15.004, 11.585], [2.193, -9.924, 11.585], [0.941, -5.589, 11.585], [-0.31, -1.254, 11.585], [-4.065, -16.427, 11.585], [-5.316, -12.092, 11.585], [-6.568, -7.757, 11.585], [-0.936, -13.176, 11.585], [-2.187, -8.84, 11.585], [-3.439, -4.505, 11.585], [1.252, -4.335, 9.348], [0.0, 0.0, 9.348], [2.503, -8.671, 9.348], [-5.006, -10.838, 9.348], [-6.257, -6.503, 9.348], [-3.754, -15.174, 9.348], [-1.877, -7.587, 9.348], [-3.129, -3.252, 9.348], [-0.626, -11.922, 9.348], [0.623, -6.875, 9.285], [-0.628, -2.54, 9.285], [1.875, -11.21, 9.285], [-5.634, -13.378, 9.285], [-6.886, -9.043, 9.285], [-4.383, -17.713, 9.285], [-2.506, -10.126, 9.285], [-3.757, -5.791, 9.285], [-1.254, -14.462, 9.285], [0.003, -9.382, 9.285], [-1.249, -5.047, 9.285], [1.254, -13.718, 9.285], [-6.255, -15.885, 9.285], [-7.506, -11.55, 9.285], [-5.003, -20.22, 9.285], [-3.126, -12.634, 9.285], [-4.378, -8.298, 9.285], [-1.874, -16.969, 9.285], [-0.939, -3.793, 7.146], [1.564, -12.464, 7.146], [0.313, -8.129, 7.146], [-7.196, -10.296, 7.146], [-4.693, -18.967, 7.146], [-5.945, -14.632, 7.146], [-4.067, -7.045, 7.146], [-1.564, -15.715, 7.146], [-2.816, -11.38, 7.146], [-1.567, -6.333, 7.0], [0.936, -15.004, 7.0], [-0.316, -10.668, 7.0], [-7.824, -12.836, 7.0], [-5.322, -21.507, 7.0], [-6.573, -17.171, 7.0], [-4.696, -9.585, 7.0], [-2.193, -18.255, 7.0], [-3.444, -13.92, 7.0], [-2.187, -8.84, 7.0], [-3.439, -4.505, 7.0], [-0.936, -13.176, 7.0], [0.941, -5.589, 7.0], [-0.31, -1.254, 7.0], [2.193, -9.924, 7.0], [-5.316, -12.092, 7.0], [-6.568, -7.757, 7.0], [-4.065, -16.427, 7.0]]}, "structure_after_dft": {"cell_A": [[-9.386, -9.754, 0.0], [3.754, -13.006, 0.0], [0.0, 0.0, 26.849]], "symbols": ["Hf", "Se", "Se", "Hf", "Se", "Se", "Hf", "Se", "Se", "Hf", "Se", "Se", "Hf", "Se", "Se", "Hf", "Se", "Se", "Hf", "Se", "Se", "Hf", "Se", "Se", "Hf", "Se", "Se", "Hf", "Se", "Se", "Hf", "Se", "Se", "Hf", "Se", "Se", "Hf", "Se", "Se", "W", "W", "W", "W", "W", "W", "W", "W", "W", "Si", "Si", "Si", "Si", "Si", "Si", "Si", "Si", "Si", "Si", "Si", "Si", "Si", "Si", "Si", "Si", "Si", "Si", "W", "W", "W", "W", "W", "W", "W", "W", "W", "Si", "Si", "Si", "Si", "Si", "Si", "Si", "Si", "Si", "Si", "Si", "Si", "Si", "Si", "Si", "Si", "Si", "Si", "W", "W", "W", "W", "W", "W", "W", "W", "W", "Si", "Si", "Si", "Si", "Si", "Si", "Si", "Si", "Si", "Si", "Si", "Si", "Si", "Si", "Si", "Si", "Si", "Si", "W", "W", "W", "W", "W", "W", "W", "W", "W", "Si", "Si", "Si", "Si", "Si", "Si", "Si", "Si", "Si", "Si", "Si", "Si", "Si", "Si", "Si", "Si", "Si", "Si"], "positions_A": [[-7.627, -34.691, 18.157], [-7.58, -32.464, 19.561], [-5.705, -33.796, 16.514], [-9.487, -31.391, 18.027], [-9.331, -29.252, 19.552], [-7.522, -30.363, 16.431], [-11.231, -28.11, 18.115], [-11.22, -26.068, 19.834], [-9.31, -26.927, 16.511], [-5.648, -31.529, 18.014], [-5.672, -29.368, 19.572], [-3.63, -30.507, 16.53], [-7.441, -28.145, 18.028], [-7.509, -26.133, 19.756], [-5.448, -27.075, 16.531], [-9.385, -24.884, 18.32], [-9.478, -22.704, 19.807], [-7.501, -23.836, 16.756], [-3.715, -28.262, 18.185], [-3.808, -26.148, 19.866], [-1.815, -27.064, 16.813], [-5.628, -24.933, 18.339], [-5.656, -22.769, 19.879], [-3.807, -23.885, 16.802], [-7.535, -21.714, 18.31], [-7.613, -19.496, 19.732], [-5.618, -20.649, 16.741], [-1.977, -24.947, 18.393], [-1.823, -22.685, 19.773], [-0.244, -23.88, 16.544], [-3.789, -21.673, 18.32], [-3.66, -19.476, 19.8], [-2.035, -20.485, 16.514], [-5.594, -18.479, 18.325], [-5.688, -16.314, 19.869], [-3.83, -17.264, 16.737], [-3.775, -15.168, 18.43], [-3.754, -12.949, 19.884], [-1.931, -14.17, 16.763], [-3.744, -15.18, 13.705], [-4.944, -10.847, 13.773], [-6.246, -6.552, 13.771], [-0.594, -11.884, 13.77], [-1.881, -7.584, 13.777], [-3.163, -3.293, 13.76], [2.474, -8.618, 13.763], [1.201, -4.324, 13.775], [-0.008, 0.004, 13.691], [-4.378, -17.76, 13.899], [-5.654, -13.404, 13.876], [-6.898, -9.102, 13.828], [-1.257, -14.49, 13.879], [-2.462, -10.143, 13.783], [-3.79, -5.834, 13.814], [1.919, -11.213, 13.812], [0.6, -6.853, 13.785], [-0.698, -2.527, 13.821], [-5.02, -20.172, 13.922], [-6.254, -15.831, 13.822], [-7.487, -11.521, 13.893], [-1.907, -16.968, 13.805], [-3.064, -12.639, 13.814], [-4.358, -8.317, 13.772], [1.267, -13.688, 13.911], [0.021, -9.34, 13.799], [-1.291, -5.034, 13.774], [-5.945, -14.632, 11.541], [-7.196, -10.296, 11.541], [-4.693, -18.967, 11.541], [-2.816, -11.38, 11.541], [-4.067, -7.045, 11.541], [-1.564, -15.715, 11.541], [0.313, -8.129, 11.541], [-0.939, -3.793, 11.541], [1.564, -12.464, 11.541], [-6.573, -17.171, 11.572], [-7.824, -12.836, 11.572], [-5.322, -21.507, 11.572], [-3.444, -13.92, 11.572], [-4.696, -9.585, 11.572], [-2.193, -18.255, 11.572], [-0.316, -10.668, 11.572], [-1.567, -6.333, 11.572], [0.936, -15.004, 11.572], [2.193, -9.924, 11.572], [0.941, -5.589, 11.572], [-0.31, -1.254, 11.572], [-4.065, -16.427, 11.572], [-5.316, -12.092, 11.572], [-6.568, -7.757, 11.572], [-0.936, -13.176, 11.572], [-2.187, -8.84, 11.572], [-3.439, -4.505, 11.572], [1.252, -4.335, 9.304], [0.0, 0.0, 9.304], [2.503, -8.671, 9.304], [-5.006, -10.838, 9.304], [-6.257, -6.503, 9.304], [-3.754, -15.174, 9.304], [-1.877, -7.587, 9.304], [-3.129, -3.252, 9.304], [-0.626, -11.922, 9.304], [0.623, -6.875, 9.274], [-0.628, -2.54, 9.274], [1.875, -11.21, 9.274], [-5.634, -13.378, 9.274], [-6.886, -9.043, 9.274], [-4.383, -17.713, 9.274], [-2.506, -10.126, 9.274], [-3.757, -5.791, 9.274], [-1.254, -14.462, 9.274], [0.003, -9.382, 9.274], [-1.249, -5.047, 9.274], [1.254, -13.718, 9.274], [-6.255, -15.885, 9.274], [-7.506, -11.55, 9.274], [-5.003, -20.22, 9.274], [-3.126, -12.634, 9.274], [-4.378, -8.298, 9.274], [-1.874, -16.969, 9.274], [-0.939, -3.793, 7.138], [1.564, -12.464, 7.138], [0.313, -8.129, 7.138], [-7.196, -10.296, 7.138], [-4.693, -18.967, 7.138], [-5.945, -14.632, 7.138], [-4.067, -7.045, 7.138], [-1.564, -15.715, 7.138], [-2.816, -11.38, 7.138], [-1.567, -6.333, 6.988], [0.936, -15.004, 6.988], [-0.316, -10.668, 6.988], [-7.824, -12.836, 6.988], [-5.322, -21.507, 6.988], [-6.573, -17.171, 6.988], [-4.696, -9.585, 6.988], [-2.193, -18.255, 6.988], [-3.444, -13.92, 6.988], [-2.187, -8.84, 6.988], [-3.439, -4.505, 6.988], [-0.936, -13.176, 6.988], [0.941, -5.589, 6.988], [-0.31, -1.254, 6.988], [2.193, -9.924, 6.988], [-5.316, -12.092, 6.988], [-6.568, -7.757, 6.988], [-4.065, -16.427, 6.988]]}}, {"contact_thickness": "5 planes", "contact_strains": [0.0025, -0.0047], "area_A2": 158.7, "weight": 0.5, "values": {"electron_barrier_eV": 0.231, "hole_barrier_eV": 0.905, "work_function_of_slab_underside_eV": 4.25, "vacuum_level_change_on_adding_sheet_eV": 0.572, "rigid_work_of_separation_J_per_m2": 0.791, "spacing_between_outer_planes_A": 2.788}, "largest_force_eV_per_A": 0.019, "structure_from_learned_potential": {"cell_A": [[-9.386, -9.754, 0.0], [3.754, -13.006, 0.0], [0.0, 0.0, 29.126]], "symbols": ["Hf", "Se", "Se", "Hf", "Se", "Se", "Hf", "Se", "Se", "Hf", "Se", "Se", "Hf", "Se", "Se", "Hf", "Se", "Se", "Hf", "Se", "Se", "Hf", "Se", "Se", "Hf", "Se", "Se", "Hf", "Se", "Se", "Hf", "Se", "Se", "Hf", "Se", "Se", "Hf", "Se", "Se", "W", "W", "W", "W", "W", "W", "W", "W", "W", "Si", "Si", "Si", "Si", "Si", "Si", "Si", "Si", "Si", "Si", "Si", "Si", "Si", "Si", "Si", "Si", "Si", "Si", "W", "W", "W", "W", "W", "W", "W", "W", "W", "Si", "Si", "Si", "Si", "Si", "Si", "Si", "Si", "Si", "Si", "Si", "Si", "Si", "Si", "Si", "Si", "Si", "Si", "W", "W", "W", "W", "W", "W", "W", "W", "W", "Si", "Si", "Si", "Si", "Si", "Si", "Si", "Si", "Si", "Si", "Si", "Si", "Si", "Si", "Si", "Si", "Si", "Si", "W", "W", "W", "W", "W", "W", "W", "W", "W", "Si", "Si", "Si", "Si", "Si", "Si", "Si", "Si", "Si", "Si", "Si", "Si", "Si", "Si", "Si", "Si", "Si", "Si", "W", "W", "W", "W", "W", "W", "W", "W", "W", "Si", "Si", "Si", "Si", "Si", "Si", "Si", "Si", "Si", "Si", "Si", "Si", "Si", "Si", "Si", "Si", "Si", "Si"], "positions_A": [[-9.505, -42.305, 20.404], [-9.473, -40.043, 21.775], [-7.598, -41.405, 18.747], [-11.382, -38.956, 20.25], [-11.185, -36.812, 21.776], [-9.394, -37.935, 18.668], [-13.13, -35.656, 20.399], [-13.081, -33.63, 22.118], [-11.151, -34.472, 18.75], [-7.517, -39.143, 20.257], [-7.525, -36.951, 21.784], [-5.5, -38.14, 18.758], [-9.284, -35.714, 20.258], [-9.367, -33.707, 21.993], [-7.29, -34.647, 18.749], [-11.253, -32.452, 20.577], [-11.364, -30.269, 22.06], [-9.355, -31.412, 19.003], [-5.553, -35.841, 20.408], [-5.665, -33.722, 22.069], [-3.662, -34.677, 19.013], [-7.487, -32.515, 20.558], [-7.517, -30.353, 22.126], [-5.688, -31.419, 19.01], [-9.402, -29.305, 20.556], [-9.498, -27.077, 21.991], [-7.515, -28.234, 19.005], [-3.836, -32.534, 20.582], [-3.687, -30.268, 21.989], [-2.136, -31.441, 18.75], [-5.67, -29.244, 20.556], [-5.519, -27.061, 22.064], [-3.917, -28.004, 18.742], [-7.464, -26.065, 20.584], [-7.57, -23.891, 22.121], [-5.695, -24.844, 19.002], [-5.636, -22.76, 20.681], [-5.648, -20.519, 22.119], [-3.805, -21.764, 19.002], [-3.755, -15.174, 16.044], [-5.046, -10.884, 16.053], [-6.218, -6.465, 16.057], [-0.682, -11.911, 16.06], [-1.874, -7.593, 15.994], [-3.15, -3.2, 16.054], [2.565, -8.686, 16.058], [1.269, -4.39, 16.055], [-0.001, 0.002, 16.003], [-4.334, -17.72, 16.079], [-5.659, -13.422, 16.101], [-6.878, -9.056, 16.15], [-1.279, -14.439, 16.078], [-2.563, -10.113, 16.106], [-3.707, -5.794, 16.101], [1.855, -11.215, 16.14], [0.626, -6.928, 16.116], [-0.625, -2.575, 16.157], [-4.942, -20.235, 16.1], [-6.227, -15.909, 16.073], [-7.55, -11.549, 16.099], [-1.848, -16.929, 16.091], [-3.171, -12.626, 16.074], [-4.378, -8.287, 16.15], [1.255, -13.67, 16.111], [0.027, -9.378, 16.146], [-1.25, -5.017, 16.153], [-5.945, -14.632, 13.807], [-7.196, -10.296, 13.807], [-4.693, -18.967, 13.807], [-2.816, -11.38, 13.807], [-4.067, -7.045, 13.807], [-1.564, -15.715, 13.807], [0.313, -8.129, 13.807], [-0.939, -3.793, 13.807], [1.564, -12.464, 13.807], [-6.573, -17.171, 13.86], [-7.824, -12.836, 13.86], [-5.322, -21.507, 13.86], [-3.444, -13.92, 13.86], [-4.696, -9.585, 13.86], [-2.193, -18.255, 13.86], [-0.316, -10.668, 13.86], [-1.567, -6.333, 13.86], [0.936, -15.004, 13.86], [2.193, -9.924, 13.86], [0.941, -5.589, 13.86], [-0.31, -1.254, 13.86], [-4.065, -16.427, 13.86], [-5.316, -12.092, 13.86], [-6.568, -7.757, 13.86], [-0.936, -13.176, 13.86], [-2.187, -8.84, 13.86], [-3.439, -4.505, 13.86], [1.252, -4.335, 11.587], [0.0, 0.0, 11.587], [2.503, -8.671, 11.587], [-5.006, -10.838, 11.587], [-6.257, -6.503, 11.587], [-3.754, -15.174, 11.587], [-1.877, -7.587, 11.587], [-3.129, -3.252, 11.587], [-0.626, -11.922, 11.587], [0.623, -6.875, 11.572], [-0.628, -2.54, 11.572], [1.875, -11.21, 11.572], [-5.634, -13.378, 11.572], [-6.886, -9.043, 11.572], [-4.383, -17.713, 11.572], [-2.506, -10.126, 11.572], [-3.757, -5.791, 11.572], [-1.254, -14.462, 11.572], [0.003, -9.382, 11.572], [-1.249, -5.047, 11.572], [1.254, -13.718, 11.572], [-6.255, -15.885, 11.572], [-7.506, -11.55, 11.572], [-5.003, -20.22, 11.572], [-3.126, -12.634, 11.572], [-4.378, -8.298, 11.572], [-1.874, -16.969, 11.572], [-0.939, -3.793, 9.358], [1.564, -12.464, 9.358], [0.313, -8.129, 9.358], [-7.196, -10.296, 9.358], [-4.693, -18.967, 9.358], [-5.945, -14.632, 9.358], [-4.067, -7.045, 9.358], [-1.564, -15.715, 9.358], [-2.816, -11.38, 9.358], [-1.567, -6.333, 9.296], [0.936, -15.004, 9.296], [-0.316, -10.668, 9.296], [-7.824, -12.836, 9.296], [-5.322, -21.507, 9.296], [-6.573, -17.171, 9.296], [-4.696, -9.585, 9.296], [-2.193, -18.255, 9.296], [-3.444, -13.92, 9.296], [-2.187, -8.84, 9.296], [-3.439, -4.505, 9.296], [-0.936, -13.176, 9.296], [0.941, -5.589, 9.296], [-0.31, -1.254, 9.296], [2.193, -9.924, 9.296], [-5.316, -12.092, 9.296], [-6.568, -7.757, 9.296], [-4.065, -16.427, 9.296], [-3.129, -3.252, 7.16], [-0.626, -11.922, 7.16], [-1.877, -7.587, 7.16], [0.0, 0.0, 7.16], [2.503, -8.671, 7.16], [1.252, -4.335, 7.16], [-6.257, -6.503, 7.16], [-3.754, -15.174, 7.16], [-5.006, -10.838, 7.16], [-3.757, -5.791, 7.0], [-1.254, -14.462, 7.0], [-2.506, -10.126, 7.0], [-0.628, -2.54, 7.0], [1.875, -11.21, 7.0], [0.623, -6.875, 7.0], [-6.886, -9.043, 7.0], [-4.383, -17.713, 7.0], [-5.634, -13.378, 7.0], [-4.378, -8.298, 7.0], [-1.874, -16.969, 7.0], [-3.126, -12.634, 7.0], [-1.249, -5.047, 7.0], [1.254, -13.718, 7.0], [0.003, -9.382, 7.0], [-7.506, -11.55, 7.0], [-5.003, -20.22, 7.0], [-6.255, -15.885, 7.0]]}, "structure_after_dft": {"cell_A": [[-9.386, -9.754, 0.0], [3.754, -13.006, 0.0], [0.0, 0.0, 29.126]], "symbols": ["Hf", "Se", "Se", "Hf", "Se", "Se", "Hf", "Se", "Se", "Hf", "Se", "Se", "Hf", "Se", "Se", "Hf", "Se", "Se", "Hf", "Se", "Se", "Hf", "Se", "Se", "Hf", "Se", "Se", "Hf", "Se", "Se", "Hf", "Se", "Se", "Hf", "Se", "Se", "Hf", "Se", "Se", "W", "W", "W", "W", "W", "W", "W", "W", "W", "Si", "Si", "Si", "Si", "Si", "Si", "Si", "Si", "Si", "Si", "Si", "Si", "Si", "Si", "Si", "Si", "Si", "Si", "W", "W", "W", "W", "W", "W", "W", "W", "W", "Si", "Si", "Si", "Si", "Si", "Si", "Si", "Si", "Si", "Si", "Si", "Si", "Si", "Si", "Si", "Si", "Si", "Si", "W", "W", "W", "W", "W", "W", "W", "W", "W", "Si", "Si", "Si", "Si", "Si", "Si", "Si", "Si", "Si", "Si", "Si", "Si", "Si", "Si", "Si", "Si", "Si", "Si", "W", "W", "W", "W", "W", "W", "W", "W", "W", "Si", "Si", "Si", "Si", "Si", "Si", "Si", "Si", "Si", "Si", "Si", "Si", "Si", "Si", "Si", "Si", "Si", "Si", "W", "W", "W", "W", "W", "W", "W", "W", "W", "Si", "Si", "Si", "Si", "Si", "Si", "Si", "Si", "Si", "Si", "Si", "Si", "Si", "Si", "Si", "Si", "Si", "Si"], "positions_A": [[-9.503, -42.275, 20.403], [-9.453, -40.046, 21.806], [-7.58, -41.387, 18.76], [-11.359, -38.975, 20.277], [-11.205, -36.828, 21.796], [-9.396, -37.943, 18.69], [-13.104, -35.685, 20.363], [-13.094, -33.646, 22.083], [-11.171, -34.493, 18.756], [-7.518, -39.119, 20.262], [-7.539, -36.949, 21.814], [-5.497, -38.107, 18.772], [-9.309, -35.727, 20.28], [-9.382, -33.714, 22.008], [-7.312, -34.654, 18.777], [-11.254, -32.459, 20.577], [-11.357, -30.281, 22.061], [-9.37, -31.411, 19.01], [-5.582, -35.85, 20.427], [-5.677, -33.734, 22.114], [-3.686, -34.642, 19.054], [-7.498, -32.52, 20.596], [-7.529, -30.352, 22.138], [-5.686, -31.464, 19.052], [-9.405, -29.299, 20.57], [-9.487, -27.076, 21.984], [-7.489, -28.237, 18.995], [-3.85, -32.531, 20.642], [-3.694, -30.265, 22.022], [-2.131, -31.457, 18.786], [-5.665, -29.258, 20.58], [-5.527, -27.055, 22.052], [-3.914, -28.058, 18.76], [-7.463, -26.068, 20.579], [-7.561, -23.896, 22.113], [-5.706, -24.847, 18.986], [-5.646, -22.75, 20.676], [-5.628, -20.531, 22.128], [-3.798, -21.756, 19.01], [-3.757, -15.172, 16.055], [-5.043, -10.885, 16.05], [-6.222, -6.462, 16.06], [-0.68, -11.91, 16.066], [-1.886, -7.586, 15.982], [-3.157, -3.195, 16.05], [2.566, -8.68, 16.062], [1.265, -4.388, 16.06], [0.011, -0.002, 15.996], [-4.338, -17.728, 16.064], [-5.666, -13.421, 16.09], [-6.885, -9.065, 16.164], [-1.277, -14.436, 16.066], [-2.577, -10.112, 16.096], [-3.711, -5.787, 16.088], [1.855, -11.229, 16.161], [0.615, -6.935, 16.107], [-0.623, -2.583, 16.186], [-4.941, -20.227, 16.092], [-6.234, -15.907, 16.054], [-7.54, -11.556, 16.079], [-1.855, -16.928, 16.078], [-3.169, -12.625, 16.054], [-4.368, -8.277, 16.194], [1.252, -13.665, 16.099], [0.022, -9.359, 16.177], [-1.268, -5.003, 16.205], [-5.945, -14.632, 13.817], [-7.196, -10.296, 13.817], [-4.693, -18.967, 13.817], [-2.816, -11.38, 13.817], [-4.067, -7.045, 13.817], [-1.564, -15.715, 13.817], [0.313, -8.129, 13.817], [-0.939, -3.793, 13.817], [1.564, -12.464, 13.817], [-6.573, -17.171, 13.858], [-7.824, -12.836, 13.858], [-5.322, -21.507, 13.858], [-3.444, -13.92, 13.858], [-4.696, -9.585, 13.858], [-2.193, -18.255, 13.858], [-0.316, -10.668, 13.858], [-1.567, -6.333, 13.858], [0.936, -15.004, 13.858], [2.193, -9.924, 13.858], [0.941, -5.589, 13.858], [-0.31, -1.254, 13.858], [-4.065, -16.427, 13.858], [-5.316, -12.092, 13.858], [-6.568, -7.757, 13.858], [-0.936, -13.176, 13.858], [-2.187, -8.84, 13.858], [-3.439, -4.505, 13.858], [1.252, -4.335, 11.574], [0.0, 0.0, 11.574], [2.503, -8.671, 11.574], [-5.006, -10.838, 11.574], [-6.257, -6.503, 11.574], [-3.754, -15.174, 11.574], [-1.877, -7.587, 11.574], [-3.129, -3.252, 11.574], [-0.626, -11.922, 11.574], [0.623, -6.875, 11.57], [-0.628, -2.54, 11.57], [1.875, -11.21, 11.57], [-5.634, -13.378, 11.57], [-6.886, -9.043, 11.57], [-4.383, -17.713, 11.57], [-2.506, -10.126, 11.57], [-3.757, -5.791, 11.57], [-1.254, -14.462, 11.57], [0.003, -9.382, 11.57], [-1.249, -5.047, 11.57], [1.254, -13.718, 11.57], [-6.255, -15.885, 11.57], [-7.506, -11.55, 11.57], [-5.003, -20.22, 11.57], [-3.126, -12.634, 11.57], [-4.378, -8.298, 11.57], [-1.874, -16.969, 11.57], [-0.939, -3.793, 9.326], [1.564, -12.464, 9.326], [0.313, -8.129, 9.326], [-7.196, -10.296, 9.326], [-4.693, -18.967, 9.326], [-5.945, -14.632, 9.326], [-4.067, -7.045, 9.326], [-1.564, -15.715, 9.326], [-2.816, -11.38, 9.326], [-1.567, -6.333, 9.292], [0.936, -15.004, 9.292], [-0.316, -10.668, 9.292], [-7.824, -12.836, 9.292], [-5.322, -21.507, 9.292], [-6.573, -17.171, 9.292], [-4.696, -9.585, 9.292], [-2.193, -18.255, 9.292], [-3.444, -13.92, 9.292], [-2.187, -8.84, 9.292], [-3.439, -4.505, 9.292], [-0.936, -13.176, 9.292], [0.941, -5.589, 9.292], [-0.31, -1.254, 9.292], [2.193, -9.924, 9.292], [-5.316, -12.092, 9.292], [-6.568, -7.757, 9.292], [-4.065, -16.427, 9.292], [-3.129, -3.252, 7.158], [-0.626, -11.922, 7.158], [-1.877, -7.587, 7.158], [0.0, 0.0, 7.158], [2.503, -8.671, 7.158], [1.252, -4.335, 7.158], [-6.257, -6.503, 7.158], [-3.754, -15.174, 7.158], [-5.006, -10.838, 7.158], [-3.757, -5.791, 7.008], [-1.254, -14.462, 7.008], [-2.506, -10.126, 7.008], [-0.628, -2.54, 7.008], [1.875, -11.21, 7.008], [0.623, -6.875, 7.008], [-6.886, -9.043, 7.008], [-4.383, -17.713, 7.008], [-5.634, -13.378, 7.008], [-4.378, -8.298, 7.008], [-1.874, -16.969, 7.008], [-3.126, -12.634, 7.008], [-1.249, -5.047, 7.008], [1.254, -13.718, 7.008], [0.003, -9.382, 7.008], [-7.506, -11.55, 7.008], [-5.003, -20.22, 7.008], [-6.255, -15.885, 7.008]]}}], "notes_on_the_results": {"known_limit": "For monolayer HfSe₂ on WSi₂(110), the barriers depend on where in the sheet its HSE06 edges are lined up. If r²SCAN+rVV10's potential is read at the face that is away from the contact, in place of the innermost atoms, the electron barrier is about 0.18 eV lower, and the hole barrier as much higher, which is 16% of the sheet's gap. Which reading is the better is untested here, so that is an uncertainty, and not a correction. Both come from the same runs of our DFT code, and differ because the contact doesn't shift the potential evenly through the sheet.", "notes": ["in the slab's own method the sheet's conduction edge lies at +0.07 eV from the Fermi level, so with 0.1 eV of smearing electrons enter that band and hold the Fermi level there; the electron barrier uses HSE06's edge with its spin–orbit shift, which lies at +0.17 eV from that one", "some of the sheet's atoms lie about a bond's length from the contact's, so mixed states may lie in its gap"]}, "run_times": ["starting structure from the learned potential PET-MAD, 2 runs (147 to 174 atoms): 75 to 137 s each on 16 vCPUs (AMD EPYC).", "r²SCAN+rVV10 relaxation in our DFT code, 2 runs (147 to 174 atoms): 395 to 954 s each on 60 vCPUs (AMD EPYC, Intel Xeon).", "r²SCAN+rVV10 single point in our DFT code, 2 runs (147 to 174 atoms): 373 to 422 s each on 60 vCPUs (AMD EPYC, Intel Xeon).", "r²SCAN+rVV10 single points on the whole and its two parts in our DFT code, 2 runs (147 to 174 atoms): 226 to 352 s each on 60 vCPUs (AMD EPYC)."]}